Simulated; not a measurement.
{"formula": "Gd2CuO4", "space_group": "I4/mmm", "property": "cell", "units": {"volume": "Å³ per atom", "a": "Å", "c": "Å"}, "notes": ["A calculated cell leaves out zero-point and thermal expansion, unless its method names them.", "The starting structure is a calculated one from the Materials Project, with 7 atoms in the primitive cell.", "The ground states with a U are in r²SCAN+U (U = 3 eV on Cu).", "Each ground state has the lowest of a few collinear magnetic orders, which needn't be the real crystal's.", "A method without structure_from relaxed the crystal itself. Its time sums all of its runs on this crystal, with any search of magnetic orders. A method with structure_from starts from that ground state, whose runs its time leaves out, and so does one with relaxed_again_from, which then relaxes the crystal by its own method. Runs on elements and free atoms, which many crystals share, are mostly left out too. Machines differ, so like runs' times can differ severalfold. K-points are counted before symmetry."], "notes_on_several_methods": [{"methods": ["LDA", "BLYP", "PBE", "PBEsol", "revPBE", "RPBE", "PBE+D3", "revPBE+D3"], "note": "The ground state's runs didn't search the filling of the open d or f shell, so a state of lower energy, perhaps with a gap, may have been missed."}], "calculated": {"the local density approximation": [{"method": "LDA", "program": "dft", "values": {"volume": 12.09, "a": 3.811, "c": 11.655}, "magnetic_order": "antiferromagnetic", "vCPU_hours": 0.48, "longest_run": "LDA relaxation (7 atoms, 512 k-points, spin-polarised, 5 steps): 88 s on 4 vCPUs (Intel Xeon)"}], "GGAs": [{"method": "BLYP", "program": "dft", "values": {"volume": 13.57, "a": 3.953, "c": 12.154}, "magnetic_order": "antiferromagnetic", "vCPU_hours": 0.56, "longest_run": "BLYP relaxation (7 atoms, 400 k-points, spin-polarised, 9 steps): 1.8 min on 4 vCPUs (Intel Xeon)"}, {"method": "PBE", "program": "dft", "values": {"volume": 13.07, "a": 3.908, "c": 11.979}, "magnetic_order": "antiferromagnetic", "vCPU_hours": 0.53, "longest_run": "PBE relaxation (7 atoms, 400 k-points, spin-polarised, 8 steps): 97 s on 4 vCPUs (Intel Xeon)"}, {"method": "PBEsol", "program": "dft", "values": {"volume": 12.5, "a": 3.853, "c": 11.788}, "magnetic_order": "antiferromagnetic", "vCPU_hours": 0.54, "longest_run": "PBEsol single point with band energies (7 atoms, 972 k-points, bands at 210 k-points, spin-polarised): 89 s on 4 vCPUs (Intel Xeon)"}, {"method": "revPBE", "program": "dft", "values": {"volume": 13.37, "a": 3.936, "c": 12.08}, "magnetic_order": "antiferromagnetic", "vCPU_hours": 0.54, "longest_run": "revPBE relaxation (7 atoms, 400 k-points, spin-polarised, 7 steps): 87 s on 4 vCPUs (Intel Xeon)"}, {"method": "RPBE", "program": "dft", "values": {"volume": 13.48, "a": 3.947, "c": 12.119}, "magnetic_order": "antiferromagnetic", "vCPU_hours": 0.7, "longest_run": "RPBE relaxation (7 atoms, 400 k-points, spin-polarised, 7 steps): 89 s on 4 vCPUs (Intel Xeon)"}], "GGAs with dispersion forces": [{"method": "PBE+D3", "program": "dft", "values": {"volume": 12.73, "a": 3.882, "c": 11.831}, "magnetic_order": "antiferromagnetic", "vCPU_hours": 0.47, "longest_run": "PBE+D3 relaxation (7 atoms, 400 k-points, spin-polarised, 7 steps): 79 s on 4 vCPUs (Intel Xeon)"}, {"method": "revPBE+D3", "program": "dft", "values": {"volume": 12.71, "a": 3.885, "c": 11.793}, "magnetic_order": "antiferromagnetic", "vCPU_hours": 0.54, "longest_run": "revPBE+D3 single point with band energies (7 atoms, 972 k-points, bands at 210 k-points, spin-polarised): 1.7 min on 4 vCPUs (Intel Xeon)"}], "meta-GGAs": [{"method": "r²SCAN", "program": "dft", "values": {"volume": 12.75, "a": 3.88, "c": 11.863}, "magnetic_order": "antiferromagnetic", "vCPU_hours": 2.7, "longest_run": "r²SCAN relaxation (14 atoms, 600 k-points, spin-polarised, 6 steps): 2.8 min on 16 vCPUs (AMD EPYC)"}, {"method": "r²SCAN+D3", "program": "dft", "values": {"volume": 12.61, "a": 3.868, "c": 11.799}, "magnetic_order": "antiferromagnetic", "vCPU_hours": 1.7, "longest_run": "r²SCAN+D3 relaxation (14 atoms, 600 k-points, spin-polarised, 6 steps): 1.9 min on 16 vCPUs (AMD EPYC)"}, {"method": "r²SCAN+D4", "program": "dft", "values": {"volume": 12.65, "a": 3.872, "c": 11.818}, "magnetic_order": "antiferromagnetic", "vCPU_hours": 1.8, "longest_run": "r²SCAN+D4 relaxation (14 atoms, 600 k-points, spin-polarised, 8 steps): 2.3 min on 16 vCPUs (AMD EPYC)"}, {"method": "r²SCAN+rVV10", "program": "dft", "values": {"volume": 12.61, "a": 3.869, "c": 11.798}, "magnetic_order": "antiferromagnetic", "vCPU_hours": 2.8, "longest_run": "r²SCAN+rVV10 relaxation (14 atoms, 600 k-points, spin-polarised, 6 steps): 2.3 min on 16 vCPUs (AMD EPYC)"}], "functionals with a Hubbard U": [{"method": "r²SCAN+U", "program": "dft", "values": {"volume": 12.78, "a": 3.887, "c": 11.839}, "magnetic_order": "antiferromagnetic", "vCPU_hours": 1.7, "longest_run": "r²SCAN+U relaxation (14 atoms, 200 k-points, spin-polarised, 6 steps): 92 s on 16 vCPUs (AMD EPYC)"}], "hybrid functionals": [{"method": "B3LYP", "program": "dft", "values": {"volume": 13.21, "a": 3.923, "c": 12.015}, "magnetic_order": "antiferromagnetic", "vCPU_hours": 18, "longest_run": "B3LYP relaxation (14 atoms, 64 k-points, spin-polarised, 7 steps): 15 min on 16 vCPUs (AMD EPYC)"}, {"method": "HSE06", "program": "dft", "values": {"volume": 12.8, "a": 3.887, "c": 11.86}, "magnetic_order": "antiferromagnetic", "vCPU_hours": 13, "longest_run": "HSE06 relaxation (14 atoms, 64 k-points, spin-polarised, 6 steps): 10 min on 16 vCPUs (AMD EPYC)"}, {"method": "HSE06+D3", "program": "dft", "values": {"volume": 12.39, "a": 3.853, "c": 11.683}, "magnetic_order": "antiferromagnetic", "vCPU_hours": 14, "longest_run": "HSE06+D3 relaxation (14 atoms, 64 k-points, spin-polarised, 7 steps): 15 min on 16 vCPUs (Intel Xeon)"}, {"method": "HSEsol", "program": "dft", "values": {"volume": 12.43, "a": 3.851, "c": 11.732}, "magnetic_order": "antiferromagnetic", "vCPU_hours": 14, "longest_run": "HSEsol relaxation (14 atoms, 64 k-points, spin-polarised, 6 steps): 14 min on 16 vCPUs (AMD EPYC)"}, {"method": "PBE0", "program": "dft", "values": {"volume": 12.8, "a": 3.887, "c": 11.86}, "magnetic_order": "antiferromagnetic", "vCPU_hours": 14, "longest_run": "PBE0 relaxation (14 atoms, 64 k-points, spin-polarised, 5 steps): 12 min on 16 vCPUs (Intel Xeon)"}, {"method": "r²SCAN0", "program": "dft", "values": {"volume": 12.66, "a": 3.874, "c": 11.808}, "magnetic_order": "antiferromagnetic", "vCPU_hours": 17, "longest_run": "r²SCAN0 relaxation (14 atoms, 64 k-points, spin-polarised, 6 steps): 20 min on 16 vCPUs (Intel Xeon)"}, {"method": "r²SCANh", "program": "dft", "values": {"volume": 12.72, "a": 3.878, "c": 11.839}, "magnetic_order": "antiferromagnetic", "vCPU_hours": 14, "longest_run": "r²SCANh relaxation (14 atoms, 64 k-points, spin-polarised, 6 steps): 14 min on 16 vCPUs (AMD EPYC)"}]}}